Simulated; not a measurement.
{"formula": "NbMnNiIr", "space_group": "Pmmm", "property": "magnetic ground state among collinear orders", "method": {"name": "r²SCAN", "program": "dft", "known_error": "On metals of V to Ni other than oxides and halides in our tests, it told rightly whether a magnet has a net moment or is an antiferromagnet in 82 of 96, made strong magnets' net moments 14% too large on average, and gave moments to 13 of 22 that have no magnetic order. Its competing phases and elements may have used any of our builds. Put on one zero, their energies agreed within 0.13 meV per atom in nine of ten, but about one magnetic run in fifty ended in another state."}, "notes": ["The moments are spins alone, and a site's is that within a sphere whose radius is about 0.4 of its atom's shortest bond.", "The values with spin–orbit coupling rest on a further run, with no atom moved and the spins started along c. All the others leave it out.", "Moments that are too large can reverse the polarisation's sign, as they do in iron.", "In our tests r²SCAN made most magnetic metals' net moments too large, a few by over half. A weak moment can be several times too large, and even a large one may not be real."], "caution": "Some of these results are doubtful; see the notes after them.", "values": {"magnetic_order": "ferromagnetic", "kind_of_order_is_decided_in_this_method": true, "net_moment_μB_per_formula_unit": 2.79, "magnetisation_T": 0.59, "site_moments_μB": {"Nb": -0.49, "Mn": 3.24, "Ni": 0.14, "Ir": 0.11}, "spin_polarisation_at_fermi_level_percent": -77, "with_spin_orbit": {"sizes_of_spin_moments_μB": {"Nb": 0.48, "Mn": 3.23}, "net_spin_moment_μB_per_formula_unit": 2.8}, "without_it_on_the_same_k_points": {"sizes_of_spin_moments_μB": {"Nb": 0.49, "Mn": 3.24}, "net_spin_moment_μB_per_formula_unit": 2.81}, "list_of_orders": [{"order": "parallel spins", "energy_meV_per_magnetic_atom": 0}, {"order": "spins opposed in none of the Mn–Mn pairs at 3.74 Å, none at 3.81 Å and half at 3.88 Å", "energy_meV_per_magnetic_atom": 51}, {"order": "spins opposed in none of the Mn–Mn pairs at 3.74 Å, none at 3.81 Å and all at 3.88 Å", "energy_meV_per_magnetic_atom": 132}, {"order": "spins opposed in none of the Mn–Mn pairs at 3.74 Å, all at 3.81 Å and all at 3.88 Å", "energy_meV_per_magnetic_atom": 146}, {"order": "spins opposed in all of the Mn–Mn pairs at 3.74 Å, all at 3.81 Å and all at 3.88 Å", "energy_meV_per_magnetic_atom": 199}]}, "structure": {"cell": {"a": 3.807, "b": 3.883, "c": 3.74}, "sites": [["Nb", "1a", 0, 0, 0], ["Mn", "1f", 0.5, 0.5, 0], ["Ni", "1g", 0, 0.5, 0.5], ["Ir", "1d", 0.5, 0, 0.5]], "relaxed_in": "r²SCAN", "starting_structure": "a calculated one from the Alexandria database"}, "ground_state": {"method": "r²SCAN", "program": "dft", "energy_above_hull_meV_per_atom": 75}, "notes_on_the_results": {"notes": ["By their coarse meshes of k-points, the list's energies can be several meV off.", "The polarisation is averaged over about 0.1 eV, and is negative since it favours the minority spin.", "The opposed moments on Nb are too small to count in the order's name, and over 0.5 μB they would make it ferrimagnetic.", "This is the lowest state found from ten collinear starts. The list's distances and energies, per Mn, are from rougher runs with fewer k-points, on the structure relaxed from parallel spins. With the two compared states relaxed and with the full k-points, the best other state lies 45 meV per Mn higher. The best other state turns over less often than the simplest orders do, as with two layers up and two down, or unevenly, as with one spin in four. Against parallel spins, the lowest of the simplest lies at +130 meV per Mn with the full k-points. The list leaves out further states, from +204 up."]}}